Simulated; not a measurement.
{"formula": "RbBe2(BO3)F2", "space_group": "R32", "property": "refractive index and optical absorption", "method": {"name": "r²SCAN by independent particles, moved to HSE06's gap, without excitons, local fields, phonons or spin–orbit coupling", "program": "dft", "known_error": "In our tests on 54 crystals with direct gaps over 1.2 eV, it missed the refractive index measured below the gap by 3% on average, while Abbe numbers were about a quarter too high, and absorption near the edge was often only half the measured."}, "notes": ["The onsets share the error of HSE06's gap. In our tests on 19 crystals other than halides to which it gave over 6 eV, HSE06 missed the measured gap, mostly an edge of absorption, by 0.65 eV on average, and was usually too narrow.", "The remaining notes are on the crystal's structure and ground state.", "The gap in r²SCAN is typically 20 to 30% too narrow, by our tests."], "structure": {"cell": {"a": 4.442, "c": 19.744}, "sites": [["Rb", "3a", 0, 0, 0], ["Be", "6c", 0, 0, 0.1952], ["B", "3b", 0, 0, 0.5], ["O", "9e", 0.3087, 0, 0.5], ["F", "6c", 0, 0, 0.2725]], "relaxed_in": "r²SCAN", "starting_structure": "a measured one from the Crystallography Open Database"}, "values": {"refractive_index_at_long_wavelengths": 1.47, "electronic_permittivity": 2.16, "refractive_index_at_589_nm": 1.48, "refractive_index_at_589_nm_by_polarisation": {"across c": 1.49, "along c": 1.45}, "birefringence_at_long_wavelengths": 0.041, "birefringence_at_589_nm": 0.043, "abbe_number": 100, "onset_of_direct_absorption_at_1_per_μm_eV": 8.62, "onset_above_band_gap_eV": 0.68, "onset_of_direct_absorption_at_10_per_μm_eV": 9.72, "direct_absorption_at_589_nm_per_μm": 0, "efficiency_of_an_ideal_solar_cell_0.5_μm_thick_by_direct_absorption_percent": 0.0}, "measured": ["The measured optical gap is 8.18 eV, at an unstated temperature, taken here to be of the form with space group R32 (quoted by Kang and Lin, Light: Science & Applications, 2022).", "The measured birefringence is 0.078, for light of 400 nm (quoted by Kang and Lin, Light: Science & Applications, 2022).", "A measured optical gap includes the effect of vibrations, which usually narrow it, by as much as 1 eV in the widest gaps. The exciton's binding lowers it too, and only some calculations include that. It can lie above a calculated one where the gap is indirect or forbidden, or where it is read from a Tauc plot, which depends on the kind of transition that is assumed.", "Measured: size of the birefringence 0.078 (at 400 nm).", "Measured: size of the birefringence 0.0751 (single crystal, at 546 nm).", "Measured: size of the birefringence 0.08 (single crystal, at 200 nm)."], "ground_state": {"method": "r²SCAN", "program": "dft", "energy_above_hull_meV_per_atom": 0, "magnetic_order": "none"}, "notes_on_the_results": {"notes": ["Every transition is moved up by 1.18 eV, which makes the least direct gap 7.95 eV, as in HSE06. That is also its band gap, to within 0.02 eV.", "The transition across r²SCAN's least direct gap, at Γ, is weak: its Kane energy 2|p|²/m is 0.18 eV, as a mean over polarisations (0.27 across c and 0.00 along c). That is summed over the 2 transitions within about 0.03 eV of the lowest. The first transition at that point whose mean Kane energy is 1 eV or more lies 0.65 eV higher.", "Direct absorption that is under 1 per μm, but can still matter in a thick piece, begins at the least direct gap of 7.95 eV.", "Some polarisation reaches 1 per μm at 8.60 eV, and at 9.46 eV all of them do, a spread of 0.85 eV. By axis, it is first reached at 8.60 eV across c and 9.46 eV along c.", "Up to 15 eV, the mean ε₂, smoothed, has peaks of 2.4 at 10.0 eV, 1.5 at 11.3 eV, 1.5 at 12.8 eV and 1.8 at 13.8 eV."]}, "run_times": {"this_property": ["HSE06 single point with band energies (9 atoms, 49 k-points, bands at 4 k-points): 10 s on 16 vCPUs (AMD EPYC).", "r²SCAN single point with independent-particle optics, 2 runs (9 atoms, 196 k-points): 9 s (1 k-point for the optics, 20 empty bands) and 3.2 min (30 empty bands) on 4 vCPUs (AMD EPYC).", "Together these used 16 vCPU-minutes."]}}